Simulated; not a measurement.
{"formula": "Rb2Cu2TiS4", "space_group": "P4_2/mcm", "property": "point defect", "of": {"defect": "interstitial S"}, "method": {"name": "HSE06 supercell at one k-point, with the atoms held where r²SCAN left them after a search in PBEsol, and corrected for its size", "program": "VASP 6.6.1, with our DFT code for the band gap and the permittivities, and pydefect 0.10.1 for the correction"}, "notes": ["Charges from +2 to −2 were calculated, in a supercell of 72 atoms whose images lie 11.2 Å apart. There, at one mean-value k-point, away from Γ, VASP relaxed 16 defect structures with PBEsol, and then, with r²SCAN, the best at each charge that the defect held. A relaxation stops, often at its first step in the second functional, once it is predicted to gain under 4 meV more in the first or 8 meV in the second, and that gain is counted. One that runs out of steps may have up to 50 meV left. The size correction (after Kumagai and Oba) uses a static permittivity of 7.1 to 8.1 by axis.", "Each charge's spin was chosen at a k-point that splits degenerate levels, and in PBEsol unless another came close there, so a higher one may be the true one. Only its likeliest places were calculated, so a lower one may have been missed. Only the nearest neighbours are listed, so longer bonds may be left out.", "The remaining notes are on the crystal's structure and ground state.", "r²SCAN puts Cu's and Ag's filled d levels too high, so such a compound's gap is typically 0.6 to 1.1 eV too narrow, and can close."], "caution": "Some of these results are doubtful; see the notes after them.", "structure": {"cell": {"a": 5.591, "c": 13.294}, "sites": [["Rb", "4i", 0.2611, 0.2611, 0], ["Cu", "4e", 0, 0.5, 0.25], ["Ti", "2b", 0, 0, 0.25], ["S", "8o", 0.2387, 0.2387, 0.3454]], "relaxed_in": "r²SCAN", "starting_structure": "a measured one from the Crystallography Open Database"}, "values": {"host_band_gap_eV": 2.64, "stable_charges": null, "transition_levels": [{"charges": "+1/0", "above_valence_band_eV": null, "below_conduction_band_eV": null}, {"charges": "0/-1", "above_valence_band_eV": null, "below_conduction_band_eV": null}]}, "ground_state": {"method": "r²SCAN", "program": "our DFT code", "energy_above_hull_meV_per_atom": 0, "magnetic_order": "none"}, "notes_on_the_results": {"notes": ["VASP then ran HSE06 on five of the defect's structures and on the perfect cell, with the atoms held. Those are the states that were stable in r²SCAN or might become so, and the hybrid hasn't tested any other charge. The valence-band top is the perfect cell's highest level, moved by r²SCAN's step from its k-point to the true top, and the gap of 2.6 eV is HSE06's by our DFT code.", "The study in r²SCAN has these doubts. At a charge of 0 the search missed a lower structure, that of the next charge, so its energy and levels aren't settled. That charge may be the lowest in mid-gap, so the energy there isn't settled. The hybrid ran only on its structures, so a level beside a charge of 0 isn't settled here either.", "As the Fermi level rises through the gap, the defect's charge seems to go from +1 to 0, then −1. (+1/0) isn't settled, and came out 0.26 eV above the valence-band top and 2.38 eV below the conduction-band bottom. (0/−1) isn't settled, and came out 2.52 eV above the valence-band top and 0.12 eV below the conduction-band bottom.", "Counting from the valence-band top, the study from r²SCAN's energies, in the same gap, has (+1/0) at 0.64 eV; (0/−1) at 2.48 eV. Not all of that study's levels are settled.", "At a charge of −1, with one unpaired electron and 84% of the atoms' spin on two S and one Ti, it has 2 Cu at 2.30 Å, 1 Ti at 2.36 Å and 1 S at 2.42 Å, and one S atom has moved 1.2 Å away from it. At a charge of 0, it has 1 S at 2.07 Å, 1 Cu at 2.25 Å and 1 Ti at 2.43 Å, and one S atom has moved 1.1 Å away from it. At a charge of +1, with one unpaired electron and 66% of the atoms' spin on four S and two Cu, it has 1 S at 2.04 Å, 2 Cu at 2.33 Å and 1 Ti at 2.44 Å, and one S atom has moved 1.0 Å away from it.", "Not every starting structure settled in the search for a distortion that traps a hole at a charge of −2, so a lower state at a charge of −1 may have been missed.", "HSE06 often makes so wide a gap too narrow, by a few tenths of an eV or, in the widest, by over 2 eV, so levels may lie further from one edge or both than is given, and one just inside the true gap may be missed."], "on_the_method": {"known_error": "This sort of defect wasn't checked systematically, but donors' levels deeper than 0.1 eV were 0.3 eV from measured ones on average, and anion vacancies' 0.5 eV."}}, "run_times": {"this_property": ["Our DFT code, r²SCAN single point (18 atoms, 32 k-points): 9 s on 4 vCPUs (AMD EPYC).", "Our DFT code, HSE06 single point with band energies (18 atoms, 32 k-points, bands at 1 k-point): 68 s on 16 vCPUs (Intel Xeon).", "Our DFT code, r²SCAN single point with band energies (18 atoms, 64 k-points, bands at 4 k-points): 28 s on 4 vCPUs (Intel Xeon).", "Our DFT code, r²SCAN DFPT Γ-point phonons, permittivity and Born charges with their ground state (18 atoms, 32 k-points, further k-points of its own for the field's response): 53 s on 16 vCPUs (Intel Xeon).", "pydefect, finite-size charge corrections, 27 runs: 1 to 5 s each on 4 vCPUs (AMD EPYC), summing to 71 s.", "Its runs, timed or not, include those on the perfect crystal, and the semilocal search for the defect's structures."]}}